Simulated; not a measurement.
{"formula": "MgTaCo2", "space_group": "Fm-3m", "property": "altermagnetism and spin splitting", "method": {"name": "r²SCAN", "program": "dft", "known_error": "Its classing of a given order agreed with a second analysis for all 137 antiferromagnets in our tests, so it is as sure as the calculated order and structure."}, "notes": ["The values leave out spin–orbit coupling.", "The remaining notes are on the crystal's structure and ground state.", "r²SCAN puts the magnetic metals Cr, Fe and Co too low in energy beside many of their compounds, so one that has been made can seem unstable, most of all where that element is among its competing phases.", "r²SCAN can give a metal moments that are too large, or that the real one lacks, and can choose the wrong order."], "caution": "The crystal's structure or ground state is in some doubt; see the notes after the results.", "values": {"is_altermagnet": false, "largest_spin_moment_within_a_sphere_μB": 1.3}, "structure": {"cell": {"a": 6.036}, "sites": [["Mg", "4a", 0, 0, 0], ["Ta", "4b", 0.5, 0.5, 0.5], ["Co", "8c", 0.25, 0.25, 0.25]], "relaxed_in": "r²SCAN", "starting_structure": "a calculated one from the Alexandria database"}, "ground_state": {"method": "r²SCAN", "program": "dft", "energy_above_hull_meV_per_atom": 13, "magnetic_order": "antiferromagnetic"}, "notes_on_the_results": {"notes": ["In the calculated order, spins are opposed in 1/3 of the Co–Co pairs at 3.02 Å and in 2/3 at 4.27 Å. The real crystal's pattern can be another.", "It isn't an altermagnet, since a translation takes one spin's atoms to the other's, which makes the two spins' bands the same at every k-point. None of the orders that were searched is one.", "The remaining notes are on the crystal's structure and ground state.", "In its magnetic order, a distortion strains the crystal by up to 2.1%, which is averaged out in the structure that is given."]}}